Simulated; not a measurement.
{"formula": "NiPt", "space_group": "Cm", "property": "plasma frequency and Fermi velocity", "method": {"name": "r²SCAN", "program": "The DFT code and BoltzTraP2 26.3.1", "known_error": "In our tests on 28 metals, its plasma frequencies missed the measured ones by 13% in the median and were mostly too high, most of all in the magnets Fe and FeSn, at 1.7 and 2.6 times the measured."}, "notes": ["BoltzTraP2 interpolated the bands from 2017 irreducible k-points. The sums over the Fermi surface are at 300 K, without spin–orbit coupling. The plasma frequency is Drude's, unscreened. All electrons are taken to have one mean free path λ, which isn't calculated. Correlations that make electrons heavier are left out.", "These are the figures of the magnetic order that is given, and can change much with that order.", "The remaining notes are on the crystal's structure and ground state.", "r²SCAN can give a metal moments that are too large, or that the real one lacks, and can choose the wrong order."], "caution": "The crystal's structure or ground state is in some doubt; see the notes after the results.", "structure": {"cell": {"a": 8.807, "b": 2.705, "c": 7.324, "beta": 114.31}, "sites": [["Ni", "2a", 0, 0, 0], ["Ni", "2a", 0.0038, 0, 0.4948], ["Ni", "2a", 0.3452, 0, 0.1724], ["Pt", "2a", 0.344, 0, 0.6644], ["Pt", "2a", 0.6618, 0, 0.3167], ["Pt", "2a", 0.6761, 0, 0.8504]], "relaxed_in": "r²SCAN", "starting_structure": "a calculated one from the Alexandria database"}, "values": {"plasma_frequency_eV": 5.55, "rms_fermi_velocity_1e5_m_per_s": 4.63, "resistivity_times_mean_free_path_1e-16_ohm_m2": 9.13, "lowest_plasma_frequency_eV": 4.45, "highest_plasma_frequency_eV": 6.55, "resistivity_times_mean_free_path_along_best_axis_1e-16_ohm_m2": 6.44, "resistivity_times_mean_free_path_along_worst_axis_1e-16_ohm_m2": 13.8, "spin_polarisation_of_current_percent": 36}, "ground_state": {"method": "r²SCAN", "program": "dft", "energy_above_hull_meV_per_atom": 39, "magnetic_order": "ferromagnetic"}, "notes_on_the_results": {"notes": ["The plasma frequency is 6.55 eV along b, 5.44 at 16° from the normal to the ab plane and 4.45 at 16° from a, with a root mean square of 5.55.", "The resistivity times λ is 6.44 × 10⁻¹⁶ Ω m² along b, 9.90 at 16° from the normal to the ab plane and 13.8 at 16° from a, with a harmonic mean of 9.13.", "The mean plasma frequency is 4.58 eV for the majority spin and 3.13 eV for the minority spin, which add in squares. In these sums the two spins have 0.15 and 0.57 states per eV and atom, with root-mean-square velocities of 8.28 and 2.94 × 10⁵ m/s. With one relaxation time, the current's spin polarisation is 36%, in favour of the majority spin.", "The remaining notes are on the crystal's structure and ground state.", "The crystal's relaxation moved far from the starting structure.", "The crystal lies 39 meV per atom above another structure of this formula, one from the Materials Project in space group P4/mmm."]}, "run_times": {"this_property": ["r²SCAN single point with band energies, 9 runs (6 atoms, 1,200 k-points, spin-polarised): from 48 s (bands at 356 k-points) to 68 s (bands at 320 k-points) on 16 vCPUs (AMD EPYC), summing to 8.5 min.", "BoltzTraP2, band interpolation and Boltzmann transport, 3 runs (6 atoms, 18 bands): from 39 s (262 irreducible k-points) to 68 s (2,017 irreducible k-points) on 4 vCPUs (AMD EPYC), summing to 2.6 min.", "Together these used 2.4 vCPU-hours."]}}